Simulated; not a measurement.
{"material": "amorphous SiO₂/largely crystalline HfO₂ with an oxide layer of 50% Mg and 50% Sc", "family": "dipole layers between amorphous silica and largely crystalline hafnia", "design": {"dopant": "Sc", "codopant": "Mg", "share": 50}, "added_cations_1e14_per_cm2": {"Mg": 3.63, "Sc": 3.63}, "method": "Learned potentials made this structure. NEP89 quenched the two films, and PET-MAD relaxed them, and then, with every mass set to 25 u, melted the middle of the stack at 5000 K, held it at 3200 K for 4.5 ps, cooled it to 1400 K in 9 ps and then to 100 K, and relaxed it. r²SCAN at 500 eV (PAW, Γ point, dipole correction) then relaxed it for up to 12 steps, towards 0.12 eV/Å. Atoms tagged 0 stayed where the potentials put them, and those tagged 2 moved as one body. The undoped stacks' and crystalline oxides' values were calculated beforehand in the DFT code, with the same PAW files. A threshold shift is the vacuum step of a blank, which is the same stack with a layer of HfO₂, less this stack's.", "check_against_measurements": "This method missed its check: for six elements, differences between mean shifts were 0.32 V off, where 0.25 was allowed and predicting no change gives 0.44. That supports a large change's direction, and not its size. The other quantities are unchecked. Measured with Sc alone, in other stacks: −0.05 V for a whole film of its oxide, with fixed charge taken out (Adachi et al., ECS Transactions 11(4), 157, 2007).", "limits": "There is no silicon channel, gate metal or fixed charge, and the layer was put at the interface by hand. The potentials have no explicit long-range electrostatics. PET-MAD's energies favour large dipoles more than r²SCAN's do, so it probably exaggerates differences between layers. The slab's free faces can set its gap. The melt's height is fixed by an assumed volume for each oxide, which the added thickness mostly repeats.", "note": "This is one small glass. Its step scatters from glass to glass by 0.6 to 1.2 V, depending on the layer, so only the mean of many is a prediction. A state's shares are as the DFT code divides it among the atoms, and another division would give other shares.", "zero_of_the_shifts": "The blank only adds HfO₂ to HfO₂, which should shift nothing, yet its vacuum step lies 0.26 ± 0.05 V from that of the stack with no layer, for an unknown cause. So the zero of these shifts is unsure by about that much, and those from the blank were mostly more negative than the measured ones.", "threshold_shift_of_all_cells_V": {"mean": -0.277, "standard_error": 0.072, "cells": 128, "mean_from_the_stack_with_no_layer": -0.012}, "r2SCAN": {"vacuum_step_hafnia_less_silica_eV": -1.693, "slab_gap_eV": 4.013, "highest_filled_state_shares": {"Si": 0.04, "O": 0.95, "Hf": 0.0, "Sc": 0.0, "Mg": 0.01}, "lowest_empty_state_shares": {"Si": 0.0, "O": 0.41, "Hf": 0.59, "Sc": 0.0, "Mg": 0.0}, "threshold_shift_V": -0.282, "largest_force_left_eV_per_angstrom": 0.084, "dopants": {"Mg": {"effective_coordination_number": 3.92, "oxygen_bond_angstrom": 1.967, "share_of_its_oxygens_on_Si": 0.71, "share_of_its_oxygens_on_Hf": 0.76}, "Sc": {"effective_coordination_number": 4.75, "oxygen_bond_angstrom": 2.079, "share_of_its_oxygens_on_Si": 0.37, "share_of_its_oxygens_on_Hf": 0.74}}, "Si_O_Si_bridges": 38, "oxygens_on_one_Si": 20, "O_O_bonds": 0}, "structure_from_the_learned_potentials": {"cell_angstrom": [10.5, 10.5, 29.0], "elements": "Si Si O O O Si O Si Si O O Si O O Si O O O O O O Si O O Si Si Si Si O O O Si O O O O Si O Si O O O O O Si O O O Si O O Si O Si O O Si O O O Si O Si O O O O O Si O Si O O O O Hf O Hf O Hf O O Hf O Hf Hf O O Hf O O O Hf O Hf O Hf O O O Hf O Hf O Hf Hf O Hf O O O O O O O O O O O O Hf O O O O Hf Hf O O Hf O O O Hf Hf Hf O Hf O O Hf O O O Sc O Sc Sc Mg O O Mg Sc O O O Mg O O Mg O O", "tags": "011011000100011110110110101111011001110111111100100100111010000011000100212111112222122221121212211111221112212111212121221212121222212221112211111111111111111111", "positions_angstrom": [[5.265, 9.789, 6.525], [7.489, 5.818, 9.547], [1.882, 0.468, 13.166], [4.364, 3.748, 6.93], [8.499, 5.059, 10.594], [7.738, 3.371, 17.142], [2.082, 4.79, 7.58], [4.171, 7.804, 8.538], [0.012, 1.104, 7.252], [0.565, 1.352, 15.517], [4.382, 6.175, 8.257], [0.307, 8.926, 6.26], [2.952, 1.602, 7.735], [2.191, 6.768, 16.029], [8.062, 7.966, 11.266], [8.112, 4.053, 13.102], [6.452, 2.685, 11.177], [5.263, 8.869, 7.902], [8.282, 2.667, 9.4], [7.682, 9.381, 12.004], [6.665, 4.502, 9.05], [3.501, 8.596, 11.565], [1.77, 2.943, 9.467], [0.81, 10.486, 6.363], [8.611, 10.345, 13.012], [8.231, 9.89, 6.497], [1.041, 9.675, 12.698], [7.661, 5.634, 13.086], [4.489, 3.632, 17.352], [1.512, 3.735, 16.36], [0.596, 0.721, 8.75], [4.857, 9.627, 13.952], [2.134, 9.882, 19.933], [3.448, 6.298, 5.889], [4.139, 8.991, 5.599], [6.109, 5.266, 12.546], [0.96, 2.867, 15.078], [5.887, 8.378, 13.956], [2.056, 1.378, 9.068], [10.051, 10.099, 12.291], [9.212, 8.213, 10.132], [10.14, 3.252, 14.191], [6.893, 7.099, 10.434], [5.621, 0.398, 14.623], [9.327, 3.748, 10.086], [3.28, 5.314, 13.975], [1.498, 8.148, 5.469], [10.365, 4.466, 9.056], [9.27, 2.899, 12.898], [6.758, 9.815, 5.838], [2.825, 8.132, 7.68], [6.642, 2.974, 9.615], [8.307, 6.558, 8.349], [2.994, 7.885, 6.072], [4.025, 8.153, 10.114], [2.833, 0.649, 10.224], [3.487, 3.695, 13.692], [8.932, 0.849, 6.888], [8.48, 6.868, 12.428], [9.318, 9.075, 5.571], [3.603, 5.219, 7.15], [0.397, 2.699, 7.141], [4.455, 2.186, 7.536], [5.073, 0.924, 6.699], [4.106, 2.984, 12.383], [3.704, 7.381, 12.634], [5.297, 2.321, 8.935], [10.45, 8.149, 7.678], [1.056, 3.74, 8.25], [2.048, 3.055, 13.899], [9.045, 8.014, 8.508], [8.076, 9.159, 7.93], [2.108, 5.618, 23.471], [3.561, 9.084, 14.788], [9.104, 5.618, 23.468], [7.325, 5.166, 19.388], [7.246, 6.112, 14.553], [4.106, 6.78, 19.646], [6.09, 6.819, 19.142], [7.034, 0.898, 19.283], [9.097, 2.809, 23.527], [2.103, 0.368, 23.477], [0.355, 1.66, 23.105], [0.359, 0.406, 21.522], [5.173, 6.529, 13.856], [9.11, 9.497, 22.008], [9.109, 0.369, 23.479], [0.354, 3.132, 21.719], [3.856, 6.908, 23.104], [0.24, 1.58, 18.493], [2.052, 3.734, 19.738], [5.606, 8.058, 23.531], [4.843, 1.842, 16.388], [5.601, 0.368, 23.464], [1.993, 7.749, 17.783], [7.364, 0.401, 21.521], [2.107, 4.246, 22.0], [7.416, 4.975, 17.341], [4.954, 6.252, 15.807], [6.905, 2.543, 16.051], [1.976, 10.336, 15.309], [7.419, 2.879, 18.694], [9.101, 4.243, 22.002], [7.342, 5.654, 21.521], [0.036, 6.54, 19.669], [3.96, 3.09, 19.242], [5.731, 0.405, 17.546], [5.599, 4.248, 22.004], [2.108, 2.81, 23.528], [8.563, 6.836, 19.482], [2.106, 8.06, 23.529], [5.928, 9.61, 19.854], [2.049, 7.054, 19.848], [1.572, 9.667, 17.14], [7.36, 8.378, 21.719], [9.404, 4.42, 19.767], [5.601, 5.616, 23.482], [8.927, 9.8, 19.921], [3.844, 0.399, 21.516], [7.238, 8.295, 17.012], [5.607, 9.49, 22.0], [5.598, 2.808, 23.528], [8.254, 0.312, 17.63], [3.857, 8.375, 21.711], [0.15, 8.281, 18.594], [3.851, 1.659, 23.097], [0.407, 3.661, 18.405], [3.853, 3.122, 21.703], [3.414, 1.507, 18.146], [7.355, 6.908, 23.105], [0.359, 8.378, 21.709], [0.36, 5.656, 21.516], [7.348, 3.128, 21.709], [0.342, 10.237, 19.234], [0.359, 6.912, 23.099], [2.108, 9.496, 22.002], [3.86, 5.652, 21.52], [3.404, 5.097, 16.306], [9.353, 3.235, 16.964], [3.417, 5.77, 18.152], [7.352, 1.662, 23.1], [9.111, 8.058, 23.531], [5.444, 4.461, 19.926], [4.698, 3.449, 14.764], [6.129, 3.063, 12.972], [0.612, 5.644, 18.055], [7.439, 8.383, 18.982], [4.058, 10.409, 19.16], [3.236, 1.217, 11.951], [4.321, 9.878, 12.342], [1.889, 8.857, 11.568], [9.665, 1.292, 16.815], [7.142, 10.033, 16.112], [5.305, 1.703, 19.844], [3.812, 8.415, 18.459], [3.265, 1.247, 15.458], [6.814, 6.547, 16.388], [8.468, 10.053, 14.572], [1.0, 8.782, 14.069], [2.332, 7.369, 14.192], [8.37, 1.522, 12.903], [9.971, 3.111, 11.455]]}, "structure_after_r2SCAN": {"cell_angstrom": [10.5, 10.5, 29.0], "elements": "Si Si O O O Si O Si Si O O Si O O Si O O O O O O Si O O Si Si Si Si O O O Si O O O O Si O Si O O O O O Si O O O Si O O Si O Si O O Si O O O Si O Si O O O O O Si O Si O O O O Hf O Hf O Hf O O Hf O Hf Hf O O Hf O O O Hf O Hf O Hf O O O Hf O Hf O Hf Hf O Hf O O O O O O O O O O O O Hf O O O O Hf Hf O O Hf O O O Hf Hf Hf O Hf O O Hf O O O Sc O Sc Sc Mg O O Mg Sc O O O Mg O O Mg O O", "tags": "011011000100011110110110101111011001110111111100100100111010000011000100212111112222122221121212211111221112212111212121221212121222212221112211111111111111111111", "positions_angstrom": [[5.265, 9.789, 6.525], [7.5, 5.799, 9.542], [1.866, 0.161, 13.12], [4.364, 3.748, 6.93], [8.502, 5.016, 10.587], [7.693, 2.978, 16.994], [2.082, 4.79, 7.58], [4.171, 7.804, 8.538], [0.012, 1.104, 7.252], [0.542, 1.019, 15.35], [4.382, 6.175, 8.257], [0.307, 8.926, 6.26], [2.952, 1.602, 7.735], [2.124, 6.373, 15.906], [8.039, 7.898, 11.278], [8.15, 3.934, 13.08], [6.55, 2.612, 11.128], [5.263, 8.869, 7.902], [8.292, 2.662, 9.297], [7.625, 9.29, 12.036], [6.665, 4.502, 9.05], [3.446, 8.394, 11.546], [1.774, 2.942, 9.463], [0.81, 10.486, 6.363], [8.601, 10.226, 13.008], [8.231, 9.89, 6.497], [0.99, 9.416, 12.613], [7.651, 5.5, 13.029], [4.428, 3.241, 17.267], [1.524, 3.345, 16.24], [0.596, 0.721, 8.75], [4.805, 9.334, 13.921], [2.061, 9.422, 19.787], [3.448, 6.298, 5.889], [4.139, 8.991, 5.599], [6.117, 5.088, 12.458], [0.981, 2.523, 14.938], [5.854, 8.106, 13.88], [2.056, 1.378, 9.068], [10.015, 9.931, 12.262], [9.183, 8.182, 10.142], [10.181, 3.041, 14.106], [6.875, 7.046, 10.441], [5.585, 0.071, 14.62], [9.321, 3.71, 10.044], [3.232, 5.025, 13.825], [1.498, 8.148, 5.469], [10.365, 4.466, 9.056], [9.271, 2.762, 12.83], [6.758, 9.815, 5.838], [2.825, 8.132, 7.68], [6.663, 2.958, 9.57], [8.307, 6.558, 8.349], [2.994, 7.885, 6.072], [4.059, 8.082, 10.108], [2.817, 0.605, 10.2], [3.474, 3.423, 13.563], [8.932, 0.849, 6.888], [8.455, 6.78, 12.428], [9.318, 9.075, 5.571], [3.603, 5.219, 7.15], [0.397, 2.699, 7.141], [4.455, 2.186, 7.536], [5.073, 0.924, 6.699], [4.174, 2.723, 12.296], [3.629, 7.142, 12.561], [5.297, 2.321, 8.935], [10.45, 8.149, 7.678], [1.056, 3.74, 8.25], [2.065, 2.708, 13.742], [9.045, 8.014, 8.508], [8.076, 9.159, 7.93], [2.046, 5.139, 23.328], [3.526, 8.744, 14.748], [9.042, 5.139, 23.325], [7.264, 4.718, 19.248], [7.181, 5.898, 14.497], [4.055, 6.331, 19.52], [6.035, 6.371, 18.959], [6.962, 0.489, 19.149], [9.035, 2.33, 23.384], [2.041, -0.112, 23.334], [0.293, 1.18, 22.962], [0.297, -0.073, 21.379], [5.104, 6.276, 13.784], [9.048, 9.018, 21.865], [9.047, -0.11, 23.336], [0.292, 2.653, 21.576], [3.794, 6.429, 22.961], [0.2, 1.133, 18.31], [1.988, 3.287, 19.618], [5.543, 7.579, 23.388], [4.808, 1.475, 16.279], [5.539, -0.112, 23.321], [1.944, 7.332, 17.665], [7.302, -0.078, 21.378], [2.045, 3.766, 21.857], [7.393, 4.581, 17.203], [4.882, 5.914, 15.714], [6.845, 2.194, 15.883], [1.936, 9.986, 15.229], [7.334, 2.476, 18.535], [9.039, 3.764, 21.859], [7.28, 5.175, 21.378], [-0.013, 6.095, 19.536], [3.899, 2.644, 19.132], [5.704, 0.03, 17.444], [5.537, 3.768, 21.861], [2.046, 2.331, 23.385], [8.512, 6.385, 19.388], [2.044, 7.581, 23.386], [5.867, 9.166, 19.717], [2.0, 6.634, 19.727], [1.497, 9.274, 17.034], [7.298, 7.899, 21.576], [9.349, 3.94, 19.632], [5.539, 5.137, 23.339], [8.878, 9.327, 19.79], [3.782, -0.08, 21.373], [7.207, 7.924, 16.925], [5.545, 9.01, 21.857], [5.536, 2.329, 23.385], [8.222, -0.073, 17.53], [3.795, 7.895, 21.568], [0.09, 7.828, 18.449], [3.789, 1.179, 22.954], [0.34, 3.211, 18.282], [3.791, 2.643, 21.56], [3.379, 1.071, 18.035], [7.293, 6.428, 22.962], [0.297, 7.899, 21.566], [0.298, 5.176, 21.374], [7.286, 2.649, 21.566], [0.276, 9.797, 19.072], [0.297, 6.432, 22.956], [2.046, 9.017, 21.859], [3.798, 5.172, 21.377], [3.361, 4.7, 16.185], [9.302, 2.808, 16.83], [3.334, 5.384, 18.018], [7.289, 1.182, 22.957], [9.049, 7.579, 23.388], [5.377, 4.035, 19.793], [4.616, 3.188, 14.711], [6.175, 2.903, 12.919], [0.562, 5.193, 17.936], [7.4, 7.945, 18.893], [3.992, 9.952, 19.044], [3.216, 0.987, 11.964], [4.268, 9.649, 12.34], [1.84, 8.652, 11.449], [9.601, 0.864, 16.601], [7.096, 9.656, 16.032], [5.258, 1.28, 19.757], [3.772, 7.987, 18.335], [3.219, 0.912, 15.352], [6.722, 6.18, 16.342], [8.516, 9.95, 14.58], [0.945, 8.47, 13.948], [2.213, 7.002, 14.082], [8.361, 1.392, 12.862], [9.949, 3.007, 11.384]]}, "run_times": ["melt and quench of 2 cells with the learned potential PET-MAD, 64 runs (162 atoms): 2,001 to 4,975 s each on 4 vCPUs (AMD EPYC, Intel Xeon).", "r²SCAN relaxation, 128 runs (162 atoms): 108 to 693 s each on 16 vCPUs (AMD EPYC, Intel Xeon).", "HSE06 single point, 4 runs (162 atoms): 415 to 692 s each on 16 vCPUs (AMD EPYC)."]}